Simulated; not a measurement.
{"formula": "Zr6MoZn", "space_group": "I4/mmm", "property": "plasma frequency and Fermi velocity", "method": {"name": "r²SCAN", "program": "The DFT code and BoltzTraP2 26.3.1", "known_error": "In our tests on 28 metals, its plasma frequencies missed the measured ones by 13% in the median and were mostly too high, most of all in the magnets Fe and FeSn, at 1.7 and 2.6 times the measured."}, "notes": ["BoltzTraP2 interpolated the bands from 1885 irreducible k-points. The sums over the Fermi surface are at 300 K, without spin–orbit coupling. The plasma frequency is Drude's, unscreened. All electrons are taken to have one mean free path λ, which isn't calculated. Correlations that make electrons heavier are left out."], "structure": {"cell": {"a": 4.658, "c": 15.372}, "sites": [["Zr", "4e", 0, 0, 0.2476], ["Zr", "8g", 0, 0.5, 0.1103], ["Mo", "2a", 0, 0, 0], ["Zn", "2b", 0, 0, 0.5]], "relaxed_in": "r²SCAN", "starting_structure": "a calculated one from the Alexandria database"}, "values": {"plasma_frequency_eV": 3.47, "rms_fermi_velocity_1e5_m_per_s": 3.42, "resistivity_times_mean_free_path_1e-16_ohm_m2": 15.0, "lowest_plasma_frequency_eV": 2.87, "highest_plasma_frequency_eV": 3.73, "resistivity_times_mean_free_path_along_best_axis_1e-16_ohm_m2": 13.0, "resistivity_times_mean_free_path_along_worst_axis_1e-16_ohm_m2": 22.0}, "ground_state": {"method": "r²SCAN", "program": "dft", "energy_above_hull_meV_per_atom": 38, "magnetic_order": "none"}, "notes_on_the_results": {"notes": ["The plasma frequency is 3.73 eV in the ab plane and 2.87 along c, with a root mean square of 3.47. On their own k-mesh, these sums have 0.82 states per eV and atom at the Fermi level.", "The resistivity times λ is 13.0 × 10⁻¹⁶ Ω m² in the ab plane and 22.0 along c, with a harmonic mean of 15.0."]}, "run_times": {"this_property": ["r²SCAN single point with band energies, 2 runs (8 atoms, 288 k-points): 12 s (bands at 48 k-points) and 15 s (bands at 117 k-points) on 4 vCPUs (AMD EPYC).", "r²SCAN single point with band energies, 7 runs (8 atoms, 288 k-points): from 7 s (bands at 278 k-points) to 28 s (bands at 1,885 k-points) on 16 vCPUs (AMD EPYC), summing to 97 s.", "BoltzTraP2, band interpolation and Boltzmann transport, 5 runs (8 atoms, 10 bands): from 3 s (48 irreducible k-points) to 23 s (1,885 irreducible k-points) on 4 vCPUs (AMD EPYC), summing to 40 s.", "Together these used 30 vCPU-minutes."]}}